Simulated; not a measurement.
{"material": "amorphous Ge₁₅Ga₈Te₇₇", "family": "chalcogenide glasses", "design": {"Ge": 15, "As": 0, "Sb": 0, "Si": 0, "Ga": 8, "chalcogens": {"Te": 100}}, "nominal_atomic_percent": {"Ge": 15, "Ga": 8, "Te": 77.0}, "method": "A learned potential (a NEP fitted to r²SCAN-D3) cooled 16 melts of about 400 atoms from 1400 K at 0.5 K/ps in LAMMPS. The melts were cooled under 0.1 GPa, which was then released. The densities and neighbours are the potential's, at 300 K, over the 16 that stayed amorphous. The mean coordination counts an atom's neighbours, which lie within 1.18 times the sum of the covalent radii. The neighbours are counted in the same way. The rest are means over small cells, which the potential quenched faster. r²SCAN-D3 in the DFT code relaxed the atoms without spin, in a cell whose volume the potential had set, and HSE06 was run on the result. A gap lies between a cell's highest filled and lowest empty levels at Γ. The gap without tail states leaves about four orbitals per hundred atoms out of each band. The formation energy is from the elements' crystals, with no correction. The quench is many orders of magnitude faster than any real melt's, and the glass has no hydrogen or pores, so a deposited film may be denser or lighter. This composition may crystallise or unmix when it is really melted. In tests r²SCAN-D3 lowered the potential's resting cells by 20 to 75 meV/atom, so the potential's structures are approximate.", "check_against_measurements": {"summary": "This method's density was compared with 44 bulk chalcogenide glasses. It was 5% low on average and 12% low at worst, and a change between any two was off by 4.4% (root mean square). Between like glasses of one series it did no better than keeping the volume of an atom constant. The error follows the composition, for a reason that is unchecked. Ge–As–Se glasses with at most 25% Ge and at least 60% Se were 6 to 10% too light and GeS₂ 12%, while selenides with 33 to 40% Ge were within 2%, glasses with Ga within about 3%, and tellurides 0 to 5% too light. The number density is the same quantity over the known mean mass, so it has the same errors. No deposited film was compared, and nor was any gap, formation energy or coordination number.", "properties": {"density": {"bar": "met", "least_change_taken_as_resolved": "13%"}, "number density": {"bar": "met", "least_change_taken_as_resolved": "13%"}}}, "density_g_per_cm3": {"mean": 5.384, "standard_error": 0.006}, "atoms_per_nm3": {"mean": 28.263, "standard_error": 0.03}, "mean_coordination": {"mean": 2.657, "standard_error": 0.007}, "formation_energy_ev_per_atom": {"mean": 0.003, "standard_error": 0.006}, "r2scan_gap_ev": {"mean": 0.249, "standard_error": 0.035}, "r2scan_gap_without_tail_states_ev": {"mean": 0.887, "standard_error": 0.042}, "hse06_gap_ev": {"mean": 0.399, "standard_error": 0.05}, "hse06_gap_without_tail_states_ev": {"mean": 1.198, "standard_error": 0.058}, "each_glass_density_g_per_cm3": [5.405, 5.384, 5.369, 5.411, 5.373, 5.382, 5.378, 5.37, 5.409, 5.414, 5.335, 5.387, 5.384, 5.353, 5.373, 5.42], "neighbours": {"Ga": {"Ge": {"number": 0.014, "distance_angstrom": 2.519}, "Te": {"number": 3.986, "distance_angstrom": 2.645}}, "Ge": {"Ga": {"number": 0.007, "distance_angstrom": 2.519}, "Ge": {"number": 0.144, "distance_angstrom": 2.526}, "Te": {"number": 3.756, "distance_angstrom": 2.659}}, "Te": {"Ga": {"number": 0.414, "distance_angstrom": 2.645}, "Ge": {"number": 0.732, "distance_angstrom": 2.659}, "Te": {"number": 1.127, "distance_angstrom": 2.885}}}, "small_cells": {"asked": 6, "relaxed": 6, "with_hse06": 6, "whose_relaxation_ended_early": 0, "with_crystalline_order": 0}, "run_times": ["a learned potential's quench at 0.5 K/ps in LAMMPS, 4 melts to a run, 4 runs (400 atoms): 5,437 to 5,522 s each on 4 vCPUs (AMD EPYC).", "a learned potential's quench of 6 small cells in LAMMPS (79 atoms): 312 s on 4 vCPUs (AMD EPYC).", "r²SCAN-D3 relaxation, 6 runs (79 to 83 atoms): 109 to 1,045 s each on 16 vCPUs (AMD EPYC, Intel Xeon).", "r²SCAN-D3 single point, 6 runs (79 to 83 atoms): 10 to 18 s each on 16 vCPUs (AMD EPYC).", "HSE06 single point, 6 runs (79 to 83 atoms): 34 to 174 s each on 16 vCPUs (AMD EPYC, Intel Xeon)."]}